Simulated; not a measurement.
{"formula": "BaFe12O19", "space_group": "P6_3/mmc", "property": "the optical frequencies, with the atoms that move in each", "method": {"name": "lattice dynamics at Γ, starting from the crystal as relaxed in HSE06", "program": "our DFT code", "as_run": ["Our DFT code calculated the vibrations at Γ by perturbation theory in HSE06, for the relaxed crystal, in its magnetic order. The force constants come from a coarser k-mesh than usual, on which soft polar vibrations come out too soft."], "in_general": "The harmonic frequencies at the zone centre of the primitive cell are calculated in the ground state's own method and magnetic order, for a metal or an insulator. They leave out the longitudinal shift, anharmonicity and the rest of the zone, so they can't show that a crystal is stable. Against 15 or more crystals' measurements, r²SCAN's and HSE06's highest frequency was typically 2 or 3% off, more if soft. Our DFT code gives the force constants, or VASP the forces on displaced atoms, from which our own scripts take them. The scripts impose the crystal's symmetry and the acoustic sum rule, and find the modes."}, "notes": ["Our DFT code calculated the vibrations at Γ by perturbation theory in HSE06, for the relaxed crystal, in its magnetic order. The force constants come from a coarser k-mesh than usual, on which soft polar vibrations come out too soft."], "caution": "Some of these results are doubtful; see the notes after them.", "structure": {"cell": {"a": 5.89, "c": 23.167}, "sites": [["Ba", "2c", "1/3", "2/3", 0.25], ["Fe", "2a", 0, 0, 0], ["Fe", "2b", 0, 0, 0.25], ["Fe", "4f", "1/3", "2/3", 0.5271], ["Fe", "4f", "1/3", "2/3", 0.6903], ["Fe", "12k", 0.1687, 0.3374, 0.1083], ["O", "4e", 0, 0, 0.1505], ["O", "4f", "1/3", "2/3", 0.0547], ["O", "6h", 0.8184, 0.6368, 0.25], ["O", "12k", 0.1569, 0.3138, 0.5518], ["O", "12k", 0.4978, -0.0044, 0.1492]], "relaxed_in": "HSE06", "starting_structure": "a measured one from the Crystallography Open Database"}, "values": {"lowest_optical_vibration_at_Γ_in_cm⁻¹": null, "highest_vibration_at_Γ_without_the_longitudinal_shift_in_cm⁻¹": null}, "notes_on_the_results": {"notes": ["This tool's values are printed only as calculated, and are too unsure to count as results. It has a soft vibration that may be polar, which may need a finer k-mesh than is used for a cell of this size.", "Optical vibrations at Γ in cm⁻¹, each with the element that has the largest share of its kinetic energy: 68i (90% Fe), 40i (88% Fe), 50 (×2, 71% Fe), 52 (×2, 47% Fe), 88 (×2, 72% Ba), 89 (×2, 76% Fe), 96 (72% Ba), 96 (70% Fe), 101 (×2, 58% Ba), 112 (81% Ba), 119 (85% Fe), 119 (85% Fe), 124 (91% Fe), 124 (91% Fe), 128 (×2, 76% Fe), 133 (×2, 88% Fe), 141 (69% Fe), 166 (×2, 66% Fe), 167 (×2, 85% Fe), 171 (×2, 78% Fe), 171 (×2, 91% Fe), 173 (×2, 78% Fe), 175 (×2, 90% Fe), 182 (×2, 92% Fe), 182 (×2, 93% Fe), 185 (93% O), 185 (93% O), 188 (77% Fe), 196 (85% Fe), 208 (86% Fe), 212 (×2, 78% Fe), 214 (89% Fe), 216 (×2, 78% Fe), 217 (85% Fe), 219 (79% Fe), 225 (×2, 60% Fe), 231 (×2, 72% O), 242 (×2, 51% O), 247 (×2, 51% O), 248 (×2, 84% O), 259 (×2, 63% Fe), 259 (76% Fe), 267 (×2, 53% Fe), 273 (100% O), 273 (100% O), 281 (×2, 88% O), 281 (×2, 91% O), 281 (×2, 83% O), 286 (×2, 78% O), 292 (52% O), 295 (×2, 74% Fe), 300 (83% Fe), 315 (74% Fe), 315 (100% O), 315 (100% O), 318 (×2, 65% Fe), 321 (×2, 63% O), 326 (×2, 76% O), 328 (61% O), 333 (87% Fe), 336 (59% Fe), 337 (×2, 63% Fe), 344 (69% Fe), 346 (×2, 95% O), 349 (×2, 92% O), 355 (62% O), 357 (×2, 82% Fe), 360 (57% O), 362 (×2, 86% Fe), 387 (×2, 90% O), 390 (×2, 90% O), 391 (×2, 91% O), 396 (×2, 92% O), 404 (58% O), 416 (66% O), 416 (×2, 88% O), 416 (56% O), 416 (×2, 88% O), 416 (×2, 88% O), 417 (×2, 87% O), 421 (53% Fe), 438 (91% O), 438 (91% O), 439 (92% O), 439 (92% O), 456 (×2, 83% O), 456 (61% O), 456 (×2, 84% O), 456 (×2, 91% O), 457 (×2, 91% O), 466 (72% O), 466 (62% O), 477 (62% O), 491 (86% O), 496 (83% O), 502 (85% O), 511 (93% O), 516 (90% O), 529 (×2, 92% O), 530 (×2, 90% O), 530 (×2, 91% O), 531 (×2, 90% O), 536 (×2, 86% O), 537 (×2, 88% O), 537 (×2, 86% O), 540 (×2, 88% O), 566 (×2, 79% O), 566 (×2, 79% O), 603 (85% O), 613 (×2, 96% O), 614 (×2, 97% O), 615 (×2, 96% O), 617 (×2, 97% O), 621 (89% O), 621 (89% O), 678 (98% O), 678 (99% O), 678 (79% O), 694 (90% O), 698 (93% O), 698 (92% O), 701 (93% O), 705 (99% O), 708 (98% O), 733 (99% O), 733 (99% O). In a polar crystal these are the transverse frequencies.", "An imaginary frequency means that in HSE06 the crystal would distort along that vibration. Moving the atoms along the vibration at 68i cm⁻¹ would lower the space group to P6_3mc.", "By site, the lowest vibration's kinetic energy is 89% Fe2.", "With an imaginary vibration, no element's frequency in step with its copies is given, nor the root mean square of all."]}, "run_times": {"this_calculation": ["Our DFT code, HSE06 DFPT Γ-point phonons with their ground state (64 atoms, 9 k-points, spin-polarised): 2.7 h on 32 vCPUs (AMD EPYC)."]}}